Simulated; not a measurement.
{"formula": "Ti2Ni2AlBi", "space_group": "I-42d", "property": "point defect", "of": {"defect": "Bi vacancy"}, "method": {"name": "DD-RSH-CAM supercell at one k-point, with the atoms held where r²SCAN left them after a search in PBEsol, and corrected for its size", "program": "VASP 6.6.1, with our DFT code for the band gap and the permittivities, and pydefect 0.10.1 for the correction"}, "notes": ["VASP then ran DD-RSH-CAM on four of the defect's structures and on the perfect cell, with the atoms held. Those are the states that were stable in r²SCAN or might become so, and the hybrid hasn't tested any other charge. The valence-band top is the perfect cell's highest level, moved by r²SCAN's step from its k-point to the true top, and the gap of 0.3 eV is DD-RSH-CAM's by our DFT code. These values leave out spin–orbit coupling, which hardly changes the ground state's gap. DD-RSH-CAM's share of exact exchange falls from 100% at short range to 4% at long range, which is the inverse of the crystal's electronic permittivity, and is half way between at 0.3 Å. Where a band edge is made of d levels whose shell isn't full, DD-RSH-CAM's gap can be far too wide: by 1 to 3 eV in the monoxides from MnO to NiO (Liu et al., 2020, J. Phys.: Condens. Matter 32, 015502). In our tests it is 0.7 eV too wide in TiO₂, whose shell is empty, and in LiCoO₂, whose cobalt has no moment, it is 6.5 eV where HSE06 gives 4.2.", "The remaining notes are on the crystal's structure and ground state.", "Without spin–orbit coupling, the gap in r²SCAN of a compound of Pb, Bi or Po can be far wider than the real one, as it is in PbTe and Bi₂Te₃."], "caution": "Some of these results are doubtful; see the notes after them.", "structure": {"cell": {"a": 5.872, "c": 11.739}, "sites": [["Ti", "8c", 0, 0, 0.2409], ["Ni", "8d", 0.2318, 0.25, 0.125], ["Al", "4a", 0, 0, 0], ["Bi", "4b", 0, 0, 0.5]], "relaxed_in": "r²SCAN", "starting_structure": "a calculated one from the Open Quantum Materials Database"}, "values": {"stable_charges": null, "transition_levels": null}, "ground_state": {"method": "r²SCAN", "program": "our DFT code", "energy_above_hull_meV_per_atom": 49, "magnetic_order": "none"}, "notes_on_the_results": {"notes": ["Charges from +3 to −3 were calculated, in a supercell of 60 atoms whose images lie 11.0 Å apart. There, at one mean-value k-point, away from Γ, VASP relaxed 17 defect structures with PBEsol, and then, with r²SCAN, the best at each charge that the defect held. A relaxation stops, often at its first step in the second functional, once it is predicted to gain under 4 meV more in the first or 8 meV in the second, and that gain is counted. One that runs out of steps may have up to 50 meV left. The size correction (after Kumagai and Oba) uses a static permittivity of 30.", "Its levels in DD-RSH-CAM aren't settled, since not every run finished soundly.", "Counting from the valence-band top, the study from r²SCAN's energies, in HSE06's gap of 0.7 eV, has (+1/0) at 0.46 eV. That puts (+1/0) 0.20 eV below HSE06's conduction-band bottom.", "These further numbers aren't settled. DD-RSH-CAM has only a state at a charge of +1, and so no level."], "on_the_method": {"known_error": "This sort of defect wasn't checked systematically, but donors' levels deeper than 0.1 eV were 0.4 eV from measured ones on average, and anion vacancies' 0.2 eV."}}, "run_times": {"this_property": ["Our DFT code, r²SCAN DFPT permittivity and Born charges with their ground state (12 atoms, 200 k-points, further k-points of its own for the field's response): 64 s on 16 vCPUs (Intel Xeon).", "Our DFT code, RPA@r²SCAN dielectric matrix at one q-point with its ground state (12 atoms, 4 k-points, 844 empty bands, 150 eV screening cutoff): 39 s on 16 vCPUs (Intel Xeon).", "Our DFT code, DD-RSH-CAM single point (12 atoms, 75 k-points): 77 s on 16 vCPUs (Intel Xeon).", "Our DFT code, DD-RSH-CAM's screened stand-in single point with band energies (12 atoms, 75 k-points, bands at 3 k-points): 2.5 min on 16 vCPUs (Intel Xeon).", "Our DFT code, r²SCAN single point (12 atoms, 75 k-points): 6 s on 4 vCPUs (AMD EPYC).", "Our DFT code, HSE06 single point with band energies (12 atoms, 75 k-points, bands at 3 k-points): 64 s on 16 vCPUs (AMD EPYC).", "Our DFT code, r²SCAN single point with band energies (12 atoms, 5×5×5 k-mesh, bands at 4 k-points): 17 s on 4 vCPUs (Intel Xeon).", "Our DFT code, r²SCAN DFPT Γ-point phonons, permittivity and Born charges with their ground state (12 atoms, 200 k-points, further k-points of its own for the field's response): 92 s on 16 vCPUs (AMD EPYC).", "pydefect, finite-size charge corrections, 22 runs: 2 to 3 s each on 4 vCPUs, summing to 48 s.", "Its runs, timed or not, include those on the perfect crystal, and the semilocal search for the defect's structures."]}}